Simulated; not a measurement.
{"material": "amorphous Ge₄₆Sb₂₂Se₁₇Te₁₅", "family": "selector and phase-change alloys", "design": {"base": "Ge", "second": "Sb", "second_percent": 22, "third": "Te", "third_percent": 15, "fourth": "Se", "fourth_percent": 17}, "nominal_atomic_percent": {"Ge": 46.0, "Sb": 22.0, "Se": 17.0, "Te": 15.0}, "method": "One cell of this glass, which learned potentials quenched from the melt and DFT then relaxed. One cell's values scatter about the glass's. The melts were cooled under a load, which was chosen to bring six trial glasses near their measured densities. So fast a quench leaves more disorder than a real glass has, and the composition may really crystallise or unmix. VASP then calculated the cells in r²SCAN+rVV10 at one k-point, without spin. A cell counts as relaxed if no force is over 0.15 eV/Å. A learned potential proposes how the ions follow a strain or a field, and directions in which it slides are pinned. That can leave one cell's modulus a fifth too high. The moduli are Voigt's averages, an upper bound. Neighbours are counted within 0.4 Å of the sum of their covalent radii but not across four-membered rings, and their means are over the atoms. The mean bond length averages each kind of bond's median. The formation energy is from the elements' crystals and molecules, whose runs had their own cutoff and k-meshes, with no correction. The electrons' responses are plain r²SCAN's. The spectrum is of independent electrons on a finer mesh, with the empty bands raised by HSE06's shift. Tauc's line is fitted where α is 100,000 to 400,000 per cm. The index is at 1550 nm, from that spectrum alone. The index leaves out the defects' absorption, below the Tauc gap or under 0.25 eV in r²SCAN. A nearly gapless cell's index can be a fifth from the others'.", "check_against_measurements": {"summary": "Against measurements on chalcogenide films and glasses, this method's mean error, and its root-mean-square error in a change, were: density 3% low and 4% (32 cases, and 1 with no value); Young's modulus 14% low and 20% (32 cases); index 7% high and 11% (18 cases); dielectric constant κ 4% high and 24% (8 cases, and 2 with no value); Tauc gap 22% low and 29% (27 cases). Over amorphous materials of all sorts, they were 1% high and 2% for 50 bond lengths, and 1% high and 13% for 53 coordination numbers. Between like materials the Tauc gap did no better than predicting no change. There were too few cases to judge dielectric constant κ. No formation energy or thermal conductivity was compared.", "properties": {"density": {"bar": "met", "least_change_taken_as_resolved": "10%"}, "Young's modulus": {"bar": "missed, with an error in a change of 20%, against a bar of 13% and 44% for predicting no change", "least_change_taken_as_resolved": "22%"}, "refractive index": {"bar": "missed, with an error in a change of 11%, against a bar of 3.5% and 22% for predicting no change", "least_change_taken_as_resolved": "13%"}, "mean bond length": {"bar": "missed, with an error in a change of 2.7% among films, against a bar of 2% and 22% for predicting no change", "least_change_taken_as_resolved": "4%"}, "mean coordination number": {"bar": "missed, with an error in a change of 13% (15% among films), against a bar of 10% and 69% for predicting no change", "least_change_taken_as_resolved": "17%"}}, "failed": {"Tauc gap, between like materials": "an error in a change of 29%, against a bar of 9% and 24% for predicting no change"}}, "atoms_in_the_cell": {"Ge": 46, "Sb": 22, "Se": 17, "Te": 15}, "density_g_per_cm3": 5.359, "youngs_modulus_gpa": 34.179, "mean_coordination": 3.2, "mean_bond_length_angstrom": 2.626, "formation_energy_ev_per_atom": 0.05, "refractive_index": 5.244, "bulk_modulus_gpa": 25.457, "shear_modulus_gpa": 13.391, "hse06_gap_between_levels_at_gamma_ev": 0.684, "failures": ["It gave no response to a field. Its ε∞ was very uneven or far too large, as a level in the gap can make it, and is left out."], "structure_from_the_learned_potential": {"cubic_cell_side_angstrom": 14.183, "positions_angstrom": {"Ge": [[9.39, 4.04, 7.9], [5.734, 2.435, 5.965], [12.593, 0.672, 7.995], [2.368, 0.376, 7.429], [0.04, 9.572, 6.205], [12.801, 8.478, 9.92], [10.016, 12.281, 13.664], [0.002, 5.399, 11.721], [1.612, 6.794, 3.323], [12.56, 6.506, 8.458], [11.01, 4.994, 9.585], [13.007, 7.493, 12.26], [4.838, 9.04, 2.848], [13.242, 1.97, 13.902], [6.143, 1.227, 8.123], [5.436, 8.938, 12.542], [7.711, 11.711, 13.116], [0.604, 8.332, 13.839], [8.466, 9.585, 5.664], [7.675, 5.371, 11.286], [9.855, 6.377, 11.254], [6.493, 6.059, 4.496], [13.795, 12.654, 0.349], [0.422, 5.196, 7.799], [10.714, 3.06, 5.999], [10.051, 0.987, 2.152], [13.433, 6.096, 3.027], [11.904, 8.094, 2.709], [5.551, 2.587, 11.543], [9.014, 8.636, 10.754], [3.015, 4.971, 4.256], [0.242, 13.207, 7.432], [3.474, 1.494, 5.472], [0.44, 9.656, 8.726], [8.471, 1.964, 9.024], [7.339, 8.596, 8.987], [5.855, 12.559, 4.909], [1.074, 4.843, 13.9], [2.002, 8.535, 5.095], [13.83, 2.828, 8.533], [12.092, 8.767, 5.161], [4.411, 13.539, 8.381], [3.698, 8.002, 6.899], [7.859, 9.276, 12.826], [10.888, 0.01, 12.367], [7.409, 1.61, 4.355]], "Sb": [[6.554, 4.835, 6.854], [11.061, 6.543, 6.279], [2.609, 6.822, 0.739], [3.995, 6.716, 11.92], [10.889, 6.336, 13.702], [3.326, 12.981, 10.779], [7.567, 11.041, 7.832], [2.284, 1.02, 1.417], [8.917, 4.792, 1.469], [5.772, 6.369, 9.619], [4.711, 4.159, 13.543], [2.697, 8.858, 10.078], [1.709, 10.299, 12.448], [5.025, 10.619, 10.405], [7.386, 12.922, 10.786], [10.911, 10.357, 10.19], [3.956, 10.118, 0.142], [5.365, 0.068, 12.297], [9.855, 8.834, 0.429], [4.856, 11.245, 7.025], [11.733, 10.387, 12.977], [5.739, 12.462, 0.674]], "Se": [[10.591, 12.783, 1.694], [1.622, 5.41, 10.007], [4.203, 14.03, 3.852], [0.029, 11.868, 5.476], [1.938, 2.836, 4.214], [8.999, 3.455, 4.372], [2.121, 13.036, 0.042], [13.412, 4.46, 1.204], [13.291, 14.049, 12.332], [4.896, 3.0, 9.303], [0.209, 11.923, 9.434], [5.554, 8.185, 5.226], [1.71, 1.807, 9.234], [7.991, 2.904, 11.331], [8.599, 7.535, 7.175], [5.08, 4.785, 3.022], [10.714, 10.545, 5.853]], "Te": [[11.514, 0.627, 5.639], [3.59, 5.28, 6.826], [8.477, 7.081, 3.116], [2.941, 10.596, 3.853], [8.207, 13.602, 5.591], [10.446, 2.135, 13.873], [13.919, 9.568, 1.805], [7.025, 5.888, 13.807], [10.313, 0.044, 9.691], [7.322, 1.178, 1.801], [12.893, 4.473, 5.106], [6.821, 10.954, 2.973], [12.621, 3.319, 10.94], [13.714, 0.681, 2.101], [2.058, 2.495, 13.129]]}}, "structure_relaxed_by_dft": {"cubic_cell_side_angstrom": 14.218, "positions_angstrom": {"Ge": [[9.436, 4.052, 7.872], [5.792, 2.478, 5.996], [12.596, 0.596, 8.18], [2.414, 0.419, 7.437], [0.182, 9.628, 6.106], [12.906, 8.531, 9.868], [10.036, 12.23, 13.781], [14.214, 5.434, 11.736], [1.692, 6.821, 3.25], [12.548, 6.536, 8.456], [10.95, 5.091, 9.605], [13.043, 7.546, 12.228], [5.04, 8.998, 2.852], [13.179, 1.981, 13.876], [6.111, 1.331, 8.215], [5.442, 8.877, 12.516], [7.699, 11.717, 13.22], [0.603, 8.364, 13.845], [8.656, 9.57, 5.634], [7.574, 5.529, 11.304], [9.797, 6.477, 11.266], [6.581, 6.001, 4.569], [13.67, 12.706, 0.535], [0.415, 5.258, 7.843], [10.755, 2.942, 6.003], [10.001, 0.909, 2.2], [13.508, 6.173, 3.036], [11.973, 8.19, 2.709], [5.493, 2.593, 11.567], [9.057, 8.784, 10.746], [3.056, 4.965, 4.208], [0.28, 13.294, 7.358], [3.526, 1.548, 5.497], [0.498, 9.699, 8.626], [8.424, 2.062, 9.108], [7.409, 8.758, 8.951], [5.922, 12.713, 4.96], [1.032, 4.84, 13.944], [2.128, 8.542, 5.032], [13.839, 2.85, 8.435], [12.225, 8.847, 5.16], [4.473, 13.625, 8.418], [3.782, 7.991, 6.866], [7.879, 9.295, 12.843], [10.859, 14.173, 12.47], [7.452, 1.637, 4.348]], "Sb": [[6.622, 4.848, 6.979], [11.139, 6.613, 6.217], [2.643, 6.852, 0.638], [3.948, 6.606, 11.901], [10.936, 6.274, 13.661], [3.445, 13.013, 10.813], [7.751, 11.15, 7.725], [2.165, 0.978, 1.493], [8.853, 4.816, 1.339], [5.782, 6.575, 9.542], [4.612, 4.097, 13.589], [2.522, 8.769, 10.219], [1.693, 10.395, 12.52], [4.902, 10.456, 10.309], [7.344, 12.783, 10.765], [11.043, 10.431, 10.224], [3.936, 10.022, 0.122], [5.496, 0.086, 12.358], [9.836, 8.747, 0.415], [4.977, 11.308, 7.078], [11.735, 10.301, 13.045], [5.634, 12.409, 0.723]], "Se": [[10.589, 12.734, 1.79], [1.631, 5.434, 10.021], [4.258, 14.141, 3.84], [0.133, 11.925, 5.388], [1.926, 2.856, 4.256], [9.118, 3.383, 4.296], [1.976, 12.946, 0.28], [13.399, 4.518, 1.238], [13.272, 14.084, 12.384], [4.845, 3.104, 9.353], [0.512, 11.967, 9.348], [5.691, 8.165, 5.222], [1.699, 1.836, 9.241], [7.917, 3.052, 11.397], [8.606, 7.511, 7.249], [5.156, 4.742, 3.068], [10.861, 10.576, 6.075]], "Te": [[11.566, 0.499, 5.717], [3.574, 5.288, 6.78], [8.477, 7.006, 3.076], [3.121, 10.577, 3.825], [8.31, 13.757, 5.667], [10.357, 2.074, 13.944], [14.057, 9.611, 1.85], [6.885, 5.926, 13.856], [9.947, 14.139, 9.891], [7.287, 1.105, 1.794], [12.819, 4.506, 5.119], [6.909, 11.047, 3.023], [12.615, 3.392, 10.889], [13.607, 0.792, 2.173], [1.948, 2.406, 13.182]]}}, "run_times": ["melt and quench on a learned NEP in LAMMPS, and an anneal on PET-MAD-S 1.6, 6 runs (100 atoms): 1,025 to 1,166 s each on 4 vCPUs (AMD EPYC).", "r²SCAN+rVV10 relaxation in VASP, 6 runs (100 atoms): 340 to 1,235 s each on 16 vCPUs (AMD EPYC, Intel Xeon).", "r²SCAN response to a field in VASP, with no result: 88 s on 16 vCPUs (AMD EPYC).", "r²SCAN+rVV10 elastic constants in VASP, 6 runs (100 atoms): 679 to 1,127 s each on 16 vCPUs (AMD EPYC, Intel Xeon).", "HSE06 levels in VASP, 4 runs (100 atoms): 201 to 261 s each on 16 vCPUs (AMD EPYC, Intel Xeon).", "r²SCAN optical spectrum in VASP, 4 runs (100 atoms): 444 to 620 s each on 16 vCPUs (AMD EPYC, Intel Xeon).", "r²SCAN response to a field in VASP, 3 runs (100 atoms): 1,986 to 3,433 s each on 16 vCPUs (AMD EPYC, Intel Xeon).", "r²SCAN+rVV10 force constants in VASP, 3 runs (100 atoms): 511 to 931 s each on 16 vCPUs (AMD EPYC, Intel Xeon)."]}